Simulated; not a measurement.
{"formula": "Ca5SnBr12", "space_group": "C2/m", "property": "Mössbauer parameters", "of": {"nucleus": "119Sn"}, "method": {"name": "r²SCAN+rVV10", "program": "dft", "known_error": "In our tests its isomer shifts missed 27 measured ones by 0.12 mm/s on average, and its splittings were typically a quarter off, and too large for tin(II)."}, "notes": ["The parameters are for atoms at rest. Velocities are for the γ ray of 23.87 keV. The splitting has the sign of eQVzz, for the excited level's tabulated quadrupole moment Q of −132 mb (Stone, IAEA, INDC(NDS)-0833, 2021).", "The isomer shift is against CaSnO₃ or SnO₂, from the density at the nucleus by a straight line that is fitted to the measured shifts of 27 sites. How well it ranks similar crystals hasn't been tested.", "Spin–orbit coupling is left out, which can move the gradients at and beside Sn. In our tests it moved some heavy elements' by next to nothing, and Bi's in Bi₂Se₃ by over half.", "The remaining notes are on the crystal's structure and ground state.", "The gap of a halide in r²SCAN+rVV10 is typically 25 to 35% too narrow, by our tests."], "structure": {"cell": {"a": 7.356, "b": 12.742, "c": 12.708, "beta": 101.12}, "sites": [["Ca", "2a", 0, 0, 0], ["Ca", "4g", 0, 0.3335, 0], ["Ca", "4h", 0, 0.1667, 0.5], ["Sn", "2d", 0, 0.5, 0.5], ["Br", "4i", 0.1996, 0, 0.6272], ["Br", "4i", 0.3749, 0, 0.1246], ["Br", "8j", 0.1254, 0.1666, 0.8762], ["Br", "8j", 0.2138, 0.3286, 0.6273]], "relaxed_in": "r²SCAN+rVV10", "starting_structure": "a calculated one from the Alexandria database"}, "values": {"sites": {"Sn": {"isomer_shift_mm_per_s": 4.25, "quadrupole_splitting_mm_per_s": -0.19, "Vzz_1e21_V_per_m2": 2.27, "asymmetry": 0, "Vzz_axis": "at 58° to its shortest bond (to Br)"}}}, "ground_state": {"method": "r²SCAN+rVV10", "program": "dft", "energy_above_hull_meV_per_atom": 7, "magnetic_order": "none"}, "notes_on_the_results": {"notes": ["By Löwdin's projections, Sn's valence shell holds 1.97 s and 1.44 p electrons, of which the p orbital along the axis of Vzz holds 0.45 electrons, and the two across it 0.50 each on average. These counts move charge from anions to cations, so they compare only between sites with like neighbours, and to about 0.03 electron. In our tests an imbalance of under 0.2 electron followed the gradient poorly. In a few test crystals an s electron was worth about +3.6 mm/s of shift, and a p electron −0.4."]}, "run_times": {"this_property": ["r²SCAN+rVV10 single point with electric field gradients (18 atoms, 75 k-points): 19 s on 16 vCPUs (Intel Xeon).", "r²SCAN+rVV10 single point (18 atoms, 75 k-points): 21 s on 16 vCPUs (Intel Xeon).", "Together these used 11 vCPU-minutes."]}}